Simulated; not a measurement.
{"formula": "ScSeI", "space_group": "Pmmn", "property": "relaxed structure and formation energy", "method": {"name": "r²SCAN+rVV10", "program": "dft", "known_error": "On layered crystals in our tests, it missed measured formation enthalpies by 0.08 eV per atom and volumes by 1.9% on average. Its competing phases and elements may have used any of our builds. Put on one zero, their energies agreed within 0.13 meV per atom in nine of ten, but about one magnetic run in fifty ended in another state."}, "notes": ["The values with spin–orbit coupling rest on a further run, with no atom moved. All the others leave it out.", "The hull is built from a list of measured and predicted phases of these elements, in the same method. Most of those were relaxed by a learned potential and then loosely by DFT, which in a few left the potential's cell as it was.", "In our tests the cohesive energies of 22 transition metals missed by 0.4 eV per atom on average, and a compound carries its elements' errors in proportion.", "The formation energy is relative to hcp Sc (ferromagnetic in r²SCAN+rVV10, unlike the real metal; the moments lower that metal by about 40 meV per Sc atom), trigonal Se and solid I₂.", "Our list of phases has no other structure of this formula, so none was compared.", "The gap in r²SCAN+rVV10 is typically 20 to 30% too narrow, by our tests.", "With spin–orbit coupling a gap in r²SCAN+rVV10 is usually too narrow, so it needn't be nearer the real one than the gap without."], "structure": {"origin_choice": 2, "cell": {"a": 3.962, "b": 5.349, "c": 8.718}, "sites": [["Sc", "2a", 0.25, 0.25, 0.1176], ["Se", "2b", 0.25, 0.75, 0.0927], ["I", "2b", 0.25, 0.75, 0.6427]], "relaxed_in": "r²SCAN+rVV10", "before_relaxation": {"source": "a calculated one, made by putting other elements into a structure from the Materials Project or the Crystallography Open Database and relaxing it with the learned potential PET-OMat", "space_group": "Pmmn", "origin_choice": 2, "cell": {"a": 3.986, "b": 5.394, "c": 9.861}, "sites": [["Sc", "2a", 0.25, 0.25, 0.1061], ["Se", "2b", 0.25, 0.75, 0.0815], ["I", "2b", 0.25, 0.75, 0.68]]}}, "values": {"formation_energy_eV_per_atom": -1.739, "energy_above_hull_meV_per_atom": 0, "cohesive_energy_eV_per_atom": 4.53, "band_gap_eV": 1.69, "gap_is_direct": false, "least_direct_gap_eV": 1.76, "density_g_per_cm3": 4.51, "volume_Å3_per_atom": 30.79, "magnetic_order": "none", "formation_energy_with_spin_orbit_eV_per_atom": -1.73, "band_gap_with_spin_orbit_eV": 1.5, "least_direct_gap_with_spin_orbit_eV": 1.57, "dimensions_of_bonding": 2, "is_polar": false, "nearest_neighbours_Å": {"Sc–Se": 2.68, "Sc–I": 2.88}, "neighbours": {"Sc": "4 Se (2 at 2.68 and 2 at 2.70 Å) and 2 I at 2.88 Å [ScSe₄I₂ octahedron, angles 87 to 94°]", "Se": "4 Sc (2 at 2.68 and 2 at 2.70 Å)", "I": "2 Sc at 2.88 Å (87° apart)"}, "shortest_distances_of_other_pairs_Å": {"Sc–Sc": 3.91}, "lowest_mixture_of_other_formulas": [{"formula": "Sc2Se3", "space_group": "Fddd", "share_of_atoms": 0.556, "formation_energy_eV_per_atom": -1.976, "structure_is_from": "the Materials Project"}, {"formula": "ScI3", "space_group": "R-3", "share_of_atoms": 0.444, "formation_energy_eV_per_atom": -1.437, "structure_is_by_analogy": true}], "energy_above_that_mixture_meV_per_atom": -3}, "notes_on_the_results": {"notes": ["DFT reaches this structure both by itself and after a learned potential has taken the relaxation's first steps. No distortion of lower symmetry was looked for, except any that an order of spins or orbitals brings, so the crystal may be unstable against one.", "Through its 4 Se and 2 I, Sc shares edges with 6 Sc, and corners with 2 Sc (Sc–Se–Sc 171°).", "The strongest bonds, judged by their lengths, form layers, and the shortest contact between those is I–I at 4.16 Å.", "No moments survive from a start with parallel spins.", "The band gap is indirect, from Γ to the zone-boundary point k = (0.5, 0, 0). The least direct gap lies at Γ. Here k is in the reciprocal axes of the conventional cell."]}, "run_times": {"relaxation_and_ground_state": ["r²SCAN+rVV10 single point, 3 runs (6 atoms): from 6 s (36 k-points) to 13 s (48 k-points, spin-polarised) on 4 vCPUs (Intel Xeon), summing to 31 s.", "r²SCAN+rVV10 relaxation, 3 runs (6 atoms): from 15 s (36 k-points, 4 steps) to 27 s (48 k-points, 7 steps) on 4 vCPUs (Intel Xeon), summing to 62 s.", "r²SCAN+rVV10 relaxation (6 atoms, 210 k-points, 3 steps): 6 s on 16 vCPUs (AMD EPYC).", "r²SCAN+rVV10 single point with band energies, 2 runs (6 atoms, 48 k-points): 7 s (bands at 8 k-points) and 21 s (bands at 85 k-points) on 4 vCPUs (Intel Xeon).", "r²SCAN+rVV10+SOC single point with band energies (6 atoms, 36 k-points, bands at 13 k-points): 22 s on 4 vCPUs (Intel Xeon).", "r²SCAN+rVV10+SOC single point with band energies (6 atoms, 36 k-points, with a search for the band edges over many further k-points): 4 s on 16 vCPUs (AMD EPYC).", "Together these used 12 vCPU-minutes."]}}